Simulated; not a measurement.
{"formula": "La3Pd9PtB2", "space_group": "P-3m1", "property": "electric field gradients and quadrupole couplings", "method": {"name": "r²SCAN", "program": "our DFT code", "known_error": "These runs use's own PAW data, which differ from the ground state's."}, "notes": ["The gradients are for atoms at rest. Vzz is the tensor's principal value of largest size. A coupling is the size of eQVzz/h, for the isotope's tabulated quadrupole moment Q (Stone, IAEA, INDC(NDS)-0833, 2021). A site's number counts its element's sites in the structure's order.", "Spin–orbit coupling is left out, which can move the gradients at and beside Pt. In our tests it moved some heavy elements' by next to nothing, and Bi's in Bi₂Se₃ by over half.", "We haven't compared a gradient at Pt with measurement, so the known error doesn't cover it."], "values": {"sites": {"La1": {"Vzz_1e21_V_per_m2": -6.56, "asymmetry": 0.0, "isotope": "139La", "quadrupole_coupling_size_MHz": 32.7, "highest_NQR_line_MHz": 7.0}, "La2": {"Vzz_1e21_V_per_m2": 3.97, "asymmetry": 0.0, "isotope": "139La", "quadrupole_coupling_size_MHz": 19.8, "highest_NQR_line_MHz": 4.24}, "Pd1": {"Vzz_1e21_V_per_m2": 14.5, "asymmetry": 0.53, "isotope": "105Pd", "quadrupole_coupling_size_MHz": 231, "highest_NQR_line_MHz": 66.0}, "Pd2": {"Vzz_1e21_V_per_m2": -10.2, "asymmetry": 0.51, "isotope": "105Pd", "quadrupole_coupling_size_MHz": 163, "highest_NQR_line_MHz": 46.7}, "Pt": {"Vzz_1e21_V_per_m2": -30.5, "asymmetry": 0.0, "Vzz_axis": "along c"}, "B": {"Vzz_1e21_V_per_m2": -0.27, "asymmetry": 0.0, "isotope": "11B", "quadrupole_coupling_size_MHz": 0.26, "highest_NQR_line_MHz": 0.13}}}, "structure": {"cell": {"a": 5.744, "c": 9.538}, "sites": [["La", "1a", 0, 0, 0], ["La", "2d", "1/3", "2/3", 0.3933], ["Pd", "3e", 0.5, 0, 0], ["Pd", "6i", 0.1657, 0.8343, 0.7256], ["Pt", "1b", 0, 0, 0.5], ["B", "2d", "1/3", "2/3", 0.8545]], "relaxed_in": "r²SCAN", "starting_structure": "a calculated one from the Alexandria database"}, "ground_state": {"method": "r²SCAN", "program": "our DFT code", "energy_above_hull_meV_per_atom": 82, "magnetic_order": "none"}, "notes_on_the_results": {"notes": ["By Löwdin's projections in our DFT code, Pt's d orbitals hold 9.08 electrons, and dxy + dx²−y² − (dxz + dyz)/2 − dz² is +0.08, with z along the axis of Vzz. These counts move charge from anions to cations, so they compare only between sites with like neighbours, and to about 0.03 electron. A positive imbalance makes Vzz more positive, but uneven p orbitals, which aren't counted, often outweigh it.", "The gradient at Pd1, Pd2 and Pt is what is left of large parts that cancel. In our repeats of gradients over 0.3 × 10²¹ V/m² that passed our other checks, our DFT code's and VASP's sizes differed by over a quarter at 3 of 36 sites of Pd.", "At La1, La2, Pd1, Pd2 and B, a coarser mesh of k-points may change the gradient by up to a quarter, or by 0.04 × 10²¹ V/m² where it is small."]}, "run_times": {"this_property": ["Our DFT code, r²SCAN single point with electric field gradients (15 atoms, 847 k-points): 93 s on 4 vCPUs (Intel Xeon).", "Our DFT code, r²SCAN single point with electric field gradients on a coarser k-mesh as a check (15 atoms, 450 k-points): 1.9 min on 4 vCPUs (Intel Xeon).", "Our DFT code, r²SCAN single point (15 atoms, 450 k-points): 29 s on 16 vCPUs (Intel Xeon).", "Together these used 21 vCPU-minutes."]}}